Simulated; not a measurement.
{"material": "amorphous Ho₀.₈Ta₀.₂O₁.₇ on GaN", "family": "amorphous insulators on GaN and silicon carbide", "design": {"channel": "GaN", "host": "Ho", "guest": "Ta", "share": 0.2, "nitrogen": 0}, "what": "one periodic stack of amorphous Ho₀.₈Ta₀.₂O₁.₇ and GaN(0001), with two interfaces", "formula": "Ga120Ho32Ta8H18N120O77", "method": "Quenched from the melt with the learned potential PET-MAD, and partly relaxed in r²SCAN (our DFT code) with the channel's inner planes held. The barriers use this stack's line-up, HSE06 edges for the channel, and dielectric-dependent PBE0 edges for the vibrating glass. The channel is two mirrored halves, whose backs are capped with hydrogen and face each other across a gap.", "check_against_measurements": {"summary": "Barriers for holes were compared with 18 photoemission values from three groups, mostly of simple oxides on GaN. A change of insulator within one group's values was 0.63 eV off, against 1.03 eV for predicting no change, but among the metal oxides alone it was hardly better than predicting no change. Barriers for electrons failed the same check (1.6 eV off, no better than no change), and oxynitrides, the interface's own dipole and the other properties are unchecked.", "properties": {"barrier for holes": {"bar": "missed, with an error in a change of 0.63 eV, where 0.5 was allowed and predicting no change gives 1.03", "least_change_taken_as_resolved": "0.65 eV"}}, "failed": {"barrier for electrons": "an error in a change of 1.63 eV, against a bar of 0.50 and 1.60 for predicting no change"}}, "caveats": ["The learned potential treated Ho as Y. DFT has Ho with its 4f shell in the core, so the edges leave out any 4f levels.", "The hybrid's gaps of these glasses can miss those of real films by about 2 eV either way. Silica's is 9.9 eV against a measured 8.9 (Afanas'ev and Stesmans, 2000), and MgO's barriers on GaN are 2.3 eV for holes and 0.1 for electrons, against a measured 1.2 and 2.8 (Supardan and colleagues, 2019)."], "caution": "Some of these results are doubtful; see the notes after them.", "quench_ps": 13.8, "barriers_ev": {"electrons": 1.94, "holes": 0.767}, "r2scan_gap_at_one_k_point_ev": 1.76, "largest_force_left_ev_angstrom": 0.552, "structure_from_learned_potential": {"lattice_angstrom": [[9.567, 5.524, 0.0], [-9.567, 5.524, 0.0], [0.0, 0.0, 47.836]], "sites_fractional": [["Ga", 0.0029, 0.5004, 0.5856], ["Ga", 0.1658, 0.8357, 0.5883], ["Ga", 0.0004, 0.0036, 0.5876], ["Ga", 0.1725, 0.3361, 0.5882], ["Ga", 0.3313, 0.6661, 0.5865], ["Ga", 0.3329, 0.1675, 0.5787], ["Ga", 0.4997, 0.5091, 0.5869], ["Ga", 0.6671, 0.8385, 0.5777], ["Ga", 0.5029, 0.0081, 0.5877], ["Ga", 0.6669, 0.3387, 0.5882], ["Ga", 0.8358, 0.6769, 0.5877], ["Ga", 0.8284, 0.1714, 0.588], ["N", 0.1671, 0.6713, 0.5729], ["N", 0.3332, 0.0003, 0.5727], ["N", 0.1659, 0.1679, 0.5726], ["N", 0.3336, 0.5027, 0.5722], ["N", 0.4989, 0.8381, 0.5731], ["N", 0.4996, 0.339, 0.5737], ["N", 0.6688, 0.6712, 0.5721], ["N", 0.8348, 0.0064, 0.5729], ["N", 0.6654, 0.1733, 0.5728], ["N", 0.8339, 0.5065, 0.5742], ["N", 0.002, 0.839, 0.5733], ["N", 0.0015, 0.3303, 0.5736], ["Ga", 0.1663, 0.6672, 0.5325], ["Ga", 0.3328, 0.9976, 0.5316], ["Ga", 0.1647, 0.1672, 0.5316], ["Ga", 0.3329, 0.5, 0.5322], ["Ga", 0.4973, 0.8335, 0.5315], ["Ga", 0.5023, 0.3358, 0.5319], ["Ga", 0.6675, 0.6653, 0.5312], ["Ga", 0.8361, 0.0034, 0.5316], ["Ga", 0.6668, 0.1677, 0.5326], ["Ga", 0.8337, 0.5009, 0.533], ["Ga", 0.0006, 0.8338, 0.5328], ["Ga", 0.0004, 0.3328, 0.5329], ["N", 0.0, 0.5, 0.5189], ["N", 0.1667, 0.8333, 0.5189], ["N", 0.0, 0.0, 0.5189], ["N", 0.1667, 0.3333, 0.5189], ["N", 0.3333, 0.6667, 0.5189], ["N", 0.3333, 0.1667, 0.5189], ["N", 0.5, 0.5, 0.5189], ["N", 0.6667, 0.8333, 0.5189], ["N", 0.5, 0.0, 0.5189], ["N", 0.6667, 0.3333, 0.5189], ["N", 0.8333, 0.6667, 0.5189], ["N", 0.8333, 0.1667, 0.5189], ["Ga", 0.0, 0.5, 0.4779], ["Ga", 0.1667, 0.8333, 0.4779], ["Ga", 0.0, 0.0, 0.4779], ["Ga", 0.1667, 0.3333, 0.4779], ["Ga", 0.3333, 0.6667, 0.4779], ["Ga", 0.3333, 0.1667, 0.4779], ["Ga", 0.5, 0.5, 0.4779], ["Ga", 0.6667, 0.8333, 0.4779], ["Ga", 0.5, 0.0, 0.4779], ["Ga", 0.6667, 0.3333, 0.4779], ["Ga", 0.8333, 0.6667, 0.4779], ["Ga", 0.8333, 0.1667, 0.4779], ["N", 0.1667, 0.6667, 0.4646], ["N", 0.3333, 1.0, 0.4646], ["N", 0.1667, 0.1667, 0.4646], ["N", 0.3333, 0.5, 0.4646], ["N", 0.5, 0.8333, 0.4646], ["N", 0.5, 0.3333, 0.4646], ["N", 0.6667, 0.6667, 0.4646], ["N", 0.8333, 1.0, 0.4646], ["N", 0.6667, 0.1667, 0.4646], ["N", 0.8333, 0.5, 0.4646], ["N", 0.0, 0.8333, 0.4646], ["N", 1.0, 0.3333, 0.4646], ["Ga", 0.1667, 0.6667, 0.4237], ["Ga", 0.3333, 1.0, 0.4237], ["Ga", 0.1667, 0.1667, 0.4237], ["Ga", 0.3333, 0.5, 0.4237], ["Ga", 0.5, 0.8333, 0.4237], ["Ga", 0.5, 0.3333, 0.4237], ["Ga", 0.6667, 0.6667, 0.4237], ["Ga", 0.8333, 1.0, 0.4237], ["Ga", 0.6667, 0.1667, 0.4237], ["Ga", 0.8333, 0.5, 0.4237], ["Ga", 0.0, 0.8333, 0.4237], ["Ga", 1.0, 0.3333, 0.4237], ["N", 0.0, 0.5, 0.4103], ["N", 0.1667, 0.8333, 0.4103], ["N", 0.0, 0.0, 0.4103], ["N", 0.1667, 0.3333, 0.4103], ["N", 0.3333, 0.6667, 0.4103], ["N", 0.3333, 0.1667, 0.4103], ["N", 0.5, 0.5, 0.4103], ["N", 0.6667, 0.8333, 0.4103], ["N", 0.5, 0.0, 0.4103], ["N", 0.6667, 0.3333, 0.4103], ["N", 0.8333, 0.6667, 0.4103], ["N", 0.8333, 0.1667, 0.4103], ["Ga", 0.0, 0.5, 0.3694], ["Ga", 0.1667, 0.8333, 0.3694], ["Ga", 0.0, 0.0, 0.3694], ["Ga", 0.1667, 0.3333, 0.3694], ["Ga", 0.3333, 0.6667, 0.3694], ["Ga", 0.3333, 0.1667, 0.3694], ["Ga", 0.5, 0.5, 0.3694], ["Ga", 0.6667, 0.8333, 0.3694], ["Ga", 0.5, 0.0, 0.3694], ["Ga", 0.6667, 0.3333, 0.3694], ["Ga", 0.8333, 0.6667, 0.3694], ["Ga", 0.8333, 0.1667, 0.3694], ["N", 0.1667, 0.6667, 0.356], ["N", 0.3333, 1.0, 0.356], ["N", 0.1667, 0.1667, 0.356], ["N", 0.3333, 0.5, 0.356], ["N", 0.5, 0.8333, 0.356], ["N", 0.5, 0.3333, 0.356], ["N", 0.6667, 0.6667, 0.356], ["N", 0.8333, 1.0, 0.356], ["N", 0.6667, 0.1667, 0.356], ["N", 0.8333, 0.5, 0.356], ["N", 0.0, 0.8333, 0.356], ["N", 1.0, 0.3333, 0.356], ["H", 0.3333, 1.0, 0.3347], ["H", 0.1667, 0.1667, 0.3347], ["H", 0.3333, 0.5, 0.3347], ["H", 0.5, 0.8333, 0.3347], ["H", 0.6667, 0.6667, 0.3347], ["H", 0.6667, 0.1667, 0.3347], ["H", 0.8333, 0.5, 0.3347], ["H", 0.0, 0.8333, 0.3347], ["H", 1.0, 0.3333, 0.3347], ["Ga", 0.994, 0.4982, 0.0], ["Ga", 0.1621, 0.8253, 0.9976], ["Ga", 0.0106, 0.0037, 0.9998], ["Ga", 0.1686, 0.3369, 0.0021], ["Ga", 0.3415, 0.6654, 0.0019], ["Ga", 0.3376, 0.1695, 0.998], ["Ga", 0.5058, 0.5027, 0.0026], ["Ga", 0.6653, 0.8308, 0.9995], ["Ga", 0.4972, 0.9964, 0.9985], ["Ga", 0.6705, 0.3294, 0.0013], ["Ga", 0.8334, 0.6693, 0.0007], ["Ga", 0.8382, 0.1587, 0.9985], ["N", 0.1687, 0.6633, 0.0124], ["N", 0.3296, 0.9972, 0.0112], ["N", 0.1736, 0.1707, 0.0135], ["N", 0.3375, 0.4988, 0.0154], ["N", 0.5026, 0.8361, 0.0137], ["N", 0.5025, 0.3312, 0.0133], ["N", 0.6705, 0.6702, 0.0149], ["N", 0.8377, 0.9943, 0.0131], ["N", 0.6682, 0.1596, 0.0128], ["N", 0.8319, 0.5014, 0.0139], ["N", 0.0041, 0.8335, 0.0133], ["N", 0.9964, 0.332, 0.0132], ["Ga", 0.1668, 0.6666, 0.0537], ["Ga", 0.3326, 0.9995, 0.0531], ["Ga", 0.1679, 0.1669, 0.0542], ["Ga", 0.3339, 0.4998, 0.0553], ["Ga", 0.5011, 0.8345, 0.0543], ["Ga", 0.4998, 0.3323, 0.0542], ["Ga", 0.6678, 0.668, 0.0549], ["Ga", 0.8339, 0.9991, 0.0538], ["Ga", 0.667, 0.1649, 0.0537], ["Ga", 0.8332, 0.5005, 0.0545], ["Ga", 0.001, 0.8337, 0.054], ["Ga", 0.9986, 0.3328, 0.0541], ["N", 0.0, 0.5, 0.0677], ["N", 0.1667, 0.8333, 0.0677], ["N", 0.0, 0.0, 0.0677], ["N", 0.1667, 0.3333, 0.0677], ["N", 0.3333, 0.6667, 0.0677], ["N", 0.3333, 0.1667, 0.0677], ["N", 0.5, 0.5, 0.0677], ["N", 0.6667, 0.8333, 0.0677], ["N", 0.5, 0.0, 0.0677], ["N", 0.6667, 0.3333, 0.0677], ["N", 0.8333, 0.6667, 0.0677], ["N", 0.8333, 0.1667, 0.0677], ["Ga", 0.0, 0.5, 0.1086], ["Ga", 0.1667, 0.8333, 0.1086], ["Ga", 0.0, 0.0, 0.1086], ["Ga", 0.1667, 0.3333, 0.1086], ["Ga", 0.3333, 0.6667, 0.1086], ["Ga", 0.3333, 0.1667, 0.1086], ["Ga", 0.5, 0.5, 0.1086], ["Ga", 0.6667, 0.8333, 0.1086], ["Ga", 0.5, 0.0, 0.1086], ["Ga", 0.6667, 0.3333, 0.1086], ["Ga", 0.8333, 0.6667, 0.1086], ["Ga", 0.8333, 0.1667, 0.1086], ["N", 0.1667, 0.6667, 0.122], ["N", 0.3333, 1.0, 0.122], ["N", 0.1667, 0.1667, 0.122], ["N", 0.3333, 0.5, 0.122], ["N", 0.5, 0.8333, 0.122], ["N", 0.5, 0.3333, 0.122], ["N", 0.6667, 0.6667, 0.122], ["N", 0.8333, 1.0, 0.122], ["N", 0.6667, 0.1667, 0.122], ["N", 0.8333, 0.5, 0.122], ["N", 0.0, 0.8333, 0.122], ["N", 1.0, 0.3333, 0.122], ["Ga", 0.1667, 0.6667, 0.1629], ["Ga", 0.3333, 1.0, 0.1629], ["Ga", 0.1667, 0.1667, 0.1629], ["Ga", 0.3333, 0.5, 0.1629], ["Ga", 0.5, 0.8333, 0.1629], ["Ga", 0.5, 0.3333, 0.1629], ["Ga", 0.6667, 0.6667, 0.1629], ["Ga", 0.8333, 1.0, 0.1629], ["Ga", 0.6667, 0.1667, 0.1629], ["Ga", 0.8333, 0.5, 0.1629], ["Ga", 0.0, 0.8333, 0.1629], ["Ga", 1.0, 0.3333, 0.1629], ["N", 0.0, 0.5, 0.1763], ["N", 0.1667, 0.8333, 0.1763], ["N", 0.0, 0.0, 0.1763], ["N", 0.1667, 0.3333, 0.1763], ["N", 0.3333, 0.6667, 0.1763], ["N", 0.3333, 0.1667, 0.1763], ["N", 0.5, 0.5, 0.1763], ["N", 0.6667, 0.8333, 0.1763], ["N", 0.5, 0.0, 0.1763], ["N", 0.6667, 0.3333, 0.1763], ["N", 0.8333, 0.6667, 0.1763], ["N", 0.8333, 0.1667, 0.1763], ["Ga", 0.0, 0.5, 0.2172], ["Ga", 0.1667, 0.8333, 0.2172], ["Ga", 0.0, 0.0, 0.2172], ["Ga", 0.1667, 0.3333, 0.2172], ["Ga", 0.3333, 0.6667, 0.2172], ["Ga", 0.3333, 0.1667, 0.2172], ["Ga", 0.5, 0.5, 0.2172], ["Ga", 0.6667, 0.8333, 0.2172], ["Ga", 0.5, 0.0, 0.2172], ["Ga", 0.6667, 0.3333, 0.2172], ["Ga", 0.8333, 0.6667, 0.2172], ["Ga", 0.8333, 0.1667, 0.2172], ["N", 0.1667, 0.6667, 0.2306], ["N", 0.3333, 1.0, 0.2306], ["N", 0.1667, 0.1667, 0.2306], ["N", 0.3333, 0.5, 0.2306], ["N", 0.5, 0.8333, 0.2306], ["N", 0.5, 0.3333, 0.2306], ["N", 0.6667, 0.6667, 0.2306], ["N", 0.8333, 1.0, 0.2306], ["N", 0.6667, 0.1667, 0.2306], ["N", 0.8333, 0.5, 0.2306], ["N", 0.0, 0.8333, 0.2306], ["N", 1.0, 0.3333, 0.2306], ["H", 0.3333, 1.0, 0.2519], ["H", 0.1667, 0.1667, 0.2519], ["H", 0.3333, 0.5, 0.2519], ["H", 0.5, 0.8333, 0.2519], ["H", 0.6667, 0.6667, 0.2519], ["H", 0.6667, 0.1667, 0.2519], ["H", 0.8333, 0.5, 0.2519], ["H", 0.0, 0.8333, 0.2519], ["H", 1.0, 0.3333, 0.2519], ["O", 0.0721, 0.4714, 0.7854], ["Ho", 0.9023, 0.1068, 0.6546], ["Ho", 0.7584, 0.354, 0.8791], ["Ta", 0.0974, 0.044, 0.8704], ["Ho", 0.8624, 0.5267, 0.6458], ["O", 0.4867, 0.0117, 0.625], ["O", 0.2383, 0.0699, 0.8462], ["O", 0.9547, 0.794, 0.9121], ["O", 0.4879, 0.26, 0.6808], ["O", 0.3105, 0.4565, 0.6804], ["O", 0.2114, 0.3394, 0.6252], ["Ho", 0.3416, 0.8271, 0.6511], ["O", 0.9625, 0.1369, 0.7297], ["O", 0.8581, 0.6592, 0.7362], ["Ta", 0.5905, 0.2097, 0.7609], ["Ho", 0.0806, 0.7025, 0.711], ["Ho", 0.6356, 0.4161, 0.8166], ["O", 0.7201, 0.0951, 0.6875], ["O", 0.4784, 0.2585, 0.7829], ["Ta", 0.9792, 0.2415, 0.8873], ["O", 0.7955, 0.5846, 0.7943], ["O", 0.4157, 0.4479, 0.9208], ["O", 0.7982, 0.1877, 0.9002], ["O", 0.9822, 0.077, 0.9043], ["O", 0.0195, 0.2983, 0.6778], ["Ho", 0.4035, 0.3697, 0.6537], ["O", 0.1815, 0.2743, 0.7931], ["O", 0.9839, 0.5199, 0.9612], ["O", 0.9626, 0.3651, 0.861], ["O", 0.2222, 0.1606, 0.6755], ["O", 0.7322, 0.3089, 0.7926], ["Ta", 0.4678, 0.6702, 0.822], ["O", 0.3459, 0.7255, 0.7278], ["Ho", 0.5411, 0.9313, 0.7132], ["O", 0.1461, 0.8016, 0.9581], ["O", 0.5562, 0.512, 0.7392], ["O", 0.3609, 0.6372, 0.7845], ["O", 0.1562, 0.6582, 0.6725], ["O", 0.2938, 0.2042, 0.7304], ["O", 0.348, 0.9077, 0.8915], ["Ho", 0.5579, 0.3761, 0.9369], ["O", 0.2927, 0.5887, 0.8416], ["Ta", 0.3299, 0.105, 0.701], ["Ho", 0.6807, 0.0984, 0.8138], ["Ho", 0.4594, 0.6113, 0.7113], ["O", 0.6169, 0.0586, 0.7686], ["O", 0.7353, 0.3488, 0.738], ["O", 0.0354, 0.4887, 0.7292], ["Ho", 0.8733, 0.2907, 0.7099], ["O", 0.4685, 0.1045, 0.7308], ["O", 0.6761, 0.3139, 0.9633], ["Ta", 0.5007, 0.6363, 0.9367], ["Ho", 0.1702, 0.5305, 0.942], ["O", 0.6487, 0.809, 0.9608], ["O", 0.5456, 0.8628, 0.8194], ["Ho", 0.1669, 0.4862, 0.6511], ["O", 0.9941, 0.0167, 0.6251], ["O", 0.3673, 0.6495, 0.9643], ["O", 0.1472, 0.9267, 0.7002], ["O", 0.1347, 0.7081, 0.759], ["Ho", 0.1677, 0.2807, 0.7078], ["Ta", 0.221, 0.5963, 0.7572], ["Ho", 0.0945, 0.3673, 0.8214], ["Ho", 0.3722, 0.3746, 0.7681], ["O", 0.3679, 0.6571, 0.9125], ["O", 0.6616, 0.3501, 0.6263], ["O", 0.0856, 0.6247, 0.9095], ["O", 0.837, 0.7017, 0.6261], ["O", 0.4142, 0.9949, 0.6831], ["O", 0.2331, 0.0874, 0.9017], ["O", 0.1666, 0.3549, 0.9643], ["Ho", 0.6164, 0.1743, 0.6568], ["O", 0.5105, 0.7855, 0.6758], ["O", 0.6581, 0.8078, 0.7276], ["O", 0.0762, 0.199, 0.857], ["O", 0.5907, 0.6767, 0.8495], ["O", 0.1198, 0.3646, 0.9097], ["O", 0.351, 0.1836, 0.9577], ["Ho", 0.7054, 0.4972, 0.7072], ["O", 0.7862, 0.507, 0.9152], ["O", 0.5233, 0.5441, 0.6239], ["O", 0.5244, 0.5453, 0.8001], ["O", 0.589, 0.5593, 0.6796], ["Ho", 0.3028, 0.9739, 0.9351], ["O", 0.8497, 0.904, 0.6736], ["Ho", 0.6789, 0.1473, 0.9407], ["O", 0.3292, 0.6628, 0.6241], ["Ho", 0.0277, 0.8786, 0.655], ["O", 0.608, 0.2046, 0.8456], ["O", 0.8941, 0.1679, 0.8095], ["O", 0.906, 0.6742, 0.6808], ["Ho", 0.9122, 0.5199, 0.7687], ["O", 0.0021, 0.4809, 0.6233], ["Ho", 0.1842, 0.2161, 0.9363], ["Ho", 0.8778, 0.8965, 0.7201], ["O", 0.5596, 0.2223, 0.9063], ["O", 0.4808, 0.9941, 0.9592], ["O", 0.0444, 0.0245, 0.9614], ["Ho", 0.6509, 0.7253, 0.6523], ["O", 0.785, 0.3782, 0.6802], ["O", 0.7851, 0.1449, 0.6251], ["O", 0.6615, 0.7218, 0.9125], ["O", 0.8877, 0.8988, 0.7665], ["Ho", 0.7638, 0.6941, 0.8752], ["Ho", 0.8513, 0.893, 0.9389], ["Ho", 0.2635, 0.6924, 0.881], ["O", 0.544, 0.5292, 0.9651], ["Ho", 0.4165, 0.1022, 0.8717], ["O", 0.2663, 0.4541, 0.7392], ["Ho", 0.7127, 0.6827, 0.7681], ["Ho", 0.9846, 0.1126, 0.7758], ["O", 0.1679, 0.849, 0.6264], ["Ta", 0.9513, 0.6488, 0.934], ["O", 0.946, 0.8828, 0.8583], ["O", 0.8328, 0.1216, 0.9608], ["O", 0.8533, 0.6971, 0.962], ["O", 0.7317, 0.5039, 0.8564]]}, "structure_after_r2scan": {"lattice_angstrom": [[9.567, 5.524, 0.0], [-9.567, 5.524, 0.0], [0.0, 0.0, 47.836]], "sites_fractional": [["Ga", 0.001, 0.4986, 0.5865], ["Ga", 0.1655, 0.8321, 0.5896], ["Ga", 0.0037, 0.998, 0.5858], ["Ga", 0.1679, 0.3334, 0.5882], ["Ga", 0.3299, 0.6643, 0.5881], ["Ga", 0.3318, 0.1656, 0.5795], ["Ga", 0.4989, 0.5076, 0.5874], ["Ga", 0.6663, 0.8365, 0.5781], ["Ga", 0.5008, 0.0036, 0.589], ["Ga", 0.6634, 0.3326, 0.589], ["Ga", 0.8345, 0.6736, 0.5878], ["Ga", 0.8279, 0.1671, 0.5894], ["N", 0.1664, 0.6684, 0.5735], ["N", 0.3328, 0.9983, 0.5736], ["N", 0.1666, 0.1681, 0.5721], ["N", 0.3314, 0.5005, 0.5732], ["N", 0.4973, 0.8349, 0.5737], ["N", 0.4989, 0.3372, 0.5741], ["N", 0.6677, 0.6691, 0.5722], ["N", 0.8359, 0.0036, 0.5734], ["N", 0.6645, 0.1682, 0.5739], ["N", 0.8307, 0.5018, 0.5747], ["N", 0.0023, 0.8322, 0.5729], ["N", 0.9979, 0.3288, 0.5738], ["Ga", 0.1662, 0.6669, 0.533], ["Ga", 0.3327, 0.9973, 0.5323], ["Ga", 0.1654, 0.1677, 0.5315], ["Ga", 0.3326, 0.5, 0.5328], ["Ga", 0.4967, 0.8332, 0.532], ["Ga", 0.5021, 0.3356, 0.5322], ["Ga", 0.6674, 0.665, 0.5314], ["Ga", 0.8358, 0.0033, 0.5319], ["Ga", 0.6668, 0.1672, 0.5332], ["Ga", 0.8334, 0.5003, 0.5334], ["Ga", 0.0008, 0.8325, 0.5326], ["Ga", 0.9998, 0.3326, 0.5332], ["N", 0.0, 0.5, 0.5189], ["N", 0.1667, 0.8333, 0.5189], ["N", 0.0, 0.0, 0.5189], ["N", 0.1667, 0.3333, 0.5189], ["N", 0.3333, 0.6667, 0.5189], ["N", 0.3333, 0.1667, 0.5189], ["N", 0.5, 0.5, 0.5189], ["N", 0.6667, 0.8333, 0.5189], ["N", 0.5, 0.0, 0.5189], ["N", 0.6667, 0.3333, 0.5189], ["N", 0.8333, 0.6667, 0.5189], ["N", 0.8333, 0.1667, 0.5189], ["Ga", 0.0, 0.5, 0.4779], ["Ga", 0.1667, 0.8333, 0.4779], ["Ga", 0.0, 0.0, 0.4779], ["Ga", 0.1667, 0.3333, 0.4779], ["Ga", 0.3333, 0.6667, 0.4779], ["Ga", 0.3333, 0.1667, 0.4779], ["Ga", 0.5, 0.5, 0.4779], ["Ga", 0.6667, 0.8333, 0.4779], ["Ga", 0.5, 0.0, 0.4779], ["Ga", 0.6667, 0.3333, 0.4779], ["Ga", 0.8333, 0.6667, 0.4779], ["Ga", 0.8333, 0.1667, 0.4779], ["N", 0.1667, 0.6667, 0.4646], ["N", 0.3333, 1.0, 0.4646], ["N", 0.1667, 0.1667, 0.4646], ["N", 0.3333, 0.5, 0.4646], ["N", 0.5, 0.8333, 0.4646], ["N", 0.5, 0.3333, 0.4646], ["N", 0.6667, 0.6667, 0.4646], ["N", 0.8333, 1.0, 0.4646], ["N", 0.6667, 0.1667, 0.4646], ["N", 0.8333, 0.5, 0.4646], ["N", 0.0, 0.8333, 0.4646], ["N", 1.0, 0.3333, 0.4646], ["Ga", 0.1667, 0.6667, 0.4237], ["Ga", 0.3333, 1.0, 0.4237], ["Ga", 0.1667, 0.1667, 0.4237], ["Ga", 0.3333, 0.5, 0.4237], ["Ga", 0.5, 0.8333, 0.4237], ["Ga", 0.5, 0.3333, 0.4237], ["Ga", 0.6667, 0.6667, 0.4237], ["Ga", 0.8333, 1.0, 0.4237], ["Ga", 0.6667, 0.1667, 0.4237], ["Ga", 0.8333, 0.5, 0.4237], ["Ga", 0.0, 0.8333, 0.4237], ["Ga", 1.0, 0.3333, 0.4237], ["N", 0.0, 0.5, 0.4103], ["N", 0.1667, 0.8333, 0.4103], ["N", 0.0, 0.0, 0.4103], ["N", 0.1667, 0.3333, 0.4103], ["N", 0.3333, 0.6667, 0.4103], ["N", 0.3333, 0.1667, 0.4103], ["N", 0.5, 0.5, 0.4103], ["N", 0.6667, 0.8333, 0.4103], ["N", 0.5, 0.0, 0.4103], ["N", 0.6667, 0.3333, 0.4103], ["N", 0.8333, 0.6667, 0.4103], ["N", 0.8333, 0.1667, 0.4103], ["Ga", 0.0, 0.5, 0.3694], ["Ga", 0.1667, 0.8333, 0.3694], ["Ga", 0.0, 0.0, 0.3694], ["Ga", 0.1667, 0.3333, 0.3694], ["Ga", 0.3333, 0.6667, 0.3694], ["Ga", 0.3333, 0.1667, 0.3694], ["Ga", 0.5, 0.5, 0.3694], ["Ga", 0.6667, 0.8333, 0.3694], ["Ga", 0.5, 0.0, 0.3694], ["Ga", 0.6667, 0.3333, 0.3694], ["Ga", 0.8333, 0.6667, 0.3694], ["Ga", 0.8333, 0.1667, 0.3694], ["N", 0.1667, 0.6667, 0.356], ["N", 0.3333, 1.0, 0.356], ["N", 0.1667, 0.1667, 0.356], ["N", 0.3333, 0.5, 0.356], ["N", 0.5, 0.8333, 0.356], ["N", 0.5, 0.3333, 0.356], ["N", 0.6667, 0.6667, 0.356], ["N", 0.8333, 1.0, 0.356], ["N", 0.6667, 0.1667, 0.356], ["N", 0.8333, 0.5, 0.356], ["N", 0.0, 0.8333, 0.356], ["N", 1.0, 0.3333, 0.356], ["H", 0.3333, 1.0, 0.3347], ["H", 0.1667, 0.1667, 0.3347], ["H", 0.3333, 0.5, 0.3347], ["H", 0.5, 0.8333, 0.3347], ["H", 0.6667, 0.6667, 0.3347], ["H", 0.6667, 0.1667, 0.3347], ["H", 0.8333, 0.5, 0.3347], ["H", 0.0, 0.8333, 0.3347], ["H", 1.0, 0.3333, 0.3347], ["Ga", 0.9953, 0.4968, 0.9999], ["Ga", 0.1615, 0.8242, 0.9972], ["Ga", 0.0073, 0.0013, 0.9995], ["Ga", 0.1675, 0.3337, 0.0018], ["Ga", 0.3401, 0.6631, 0.0015], ["Ga", 0.336, 0.1667, 0.9978], ["Ga", 0.5052, 0.5003, 0.0023], ["Ga", 0.6656, 0.8298, 0.9988], ["Ga", 0.4966, 0.995, 0.9986], ["Ga", 0.6681, 0.3273, 0.001], ["Ga", 0.833, 0.6663, 0.0001], ["Ga", 0.8364, 0.1599, 0.9993], ["N", 0.1687, 0.6625, 0.0122], ["N", 0.3288, 0.9955, 0.0113], ["N", 0.1719, 0.1674, 0.0133], ["N", 0.337, 0.4968, 0.015], ["N", 0.5023, 0.8337, 0.0132], ["N", 0.5008, 0.329, 0.0132], ["N", 0.6704, 0.6686, 0.0144], ["N", 0.836, 0.9935, 0.013], ["N", 0.6662, 0.1589, 0.0132], ["N", 0.8317, 0.4989, 0.0134], ["N", 0.0026, 0.8314, 0.0129], ["N", 0.9975, 0.3319, 0.0134], ["Ga", 0.1668, 0.6667, 0.0536], ["Ga", 0.3323, 0.9993, 0.053], ["Ga", 0.1677, 0.1665, 0.054], ["Ga", 0.3337, 0.4995, 0.0551], ["Ga", 0.5012, 0.8343, 0.054], ["Ga", 0.4994, 0.332, 0.0541], ["Ga", 0.6679, 0.668, 0.0546], ["Ga", 0.8336, 0.9988, 0.0537], ["Ga", 0.6666, 0.1649, 0.0538], ["Ga", 0.8331, 0.5002, 0.0542], ["Ga", 0.0008, 0.8334, 0.0537], ["Ga", 0.9989, 0.333, 0.0541], ["N", 0.0, 0.5, 0.0677], ["N", 0.1667, 0.8333, 0.0677], ["N", 0.0, 0.0, 0.0677], ["N", 0.1667, 0.3333, 0.0677], ["N", 0.3333, 0.6667, 0.0677], ["N", 0.3333, 0.1667, 0.0677], ["N", 0.5, 0.5, 0.0677], ["N", 0.6667, 0.8333, 0.0677], ["N", 0.5, 0.0, 0.0677], ["N", 0.6667, 0.3333, 0.0677], ["N", 0.8333, 0.6667, 0.0677], ["N", 0.8333, 0.1667, 0.0677], ["Ga", 0.0, 0.5, 0.1086], ["Ga", 0.1667, 0.8333, 0.1086], ["Ga", 0.0, 0.0, 0.1086], ["Ga", 0.1667, 0.3333, 0.1086], ["Ga", 0.3333, 0.6667, 0.1086], ["Ga", 0.3333, 0.1667, 0.1086], ["Ga", 0.5, 0.5, 0.1086], ["Ga", 0.6667, 0.8333, 0.1086], ["Ga", 0.5, 0.0, 0.1086], ["Ga", 0.6667, 0.3333, 0.1086], ["Ga", 0.8333, 0.6667, 0.1086], ["Ga", 0.8333, 0.1667, 0.1086], ["N", 0.1667, 0.6667, 0.122], ["N", 0.3333, 1.0, 0.122], ["N", 0.1667, 0.1667, 0.122], ["N", 0.3333, 0.5, 0.122], ["N", 0.5, 0.8333, 0.122], ["N", 0.5, 0.3333, 0.122], ["N", 0.6667, 0.6667, 0.122], ["N", 0.8333, 1.0, 0.122], ["N", 0.6667, 0.1667, 0.122], ["N", 0.8333, 0.5, 0.122], ["N", 0.0, 0.8333, 0.122], ["N", 1.0, 0.3333, 0.122], ["Ga", 0.1667, 0.6667, 0.1629], ["Ga", 0.3333, 1.0, 0.1629], ["Ga", 0.1667, 0.1667, 0.1629], ["Ga", 0.3333, 0.5, 0.1629], ["Ga", 0.5, 0.8333, 0.1629], ["Ga", 0.5, 0.3333, 0.1629], ["Ga", 0.6667, 0.6667, 0.1629], ["Ga", 0.8333, 1.0, 0.1629], ["Ga", 0.6667, 0.1667, 0.1629], ["Ga", 0.8333, 0.5, 0.1629], ["Ga", 0.0, 0.8333, 0.1629], ["Ga", 1.0, 0.3333, 0.1629], ["N", 0.0, 0.5, 0.1763], ["N", 0.1667, 0.8333, 0.1763], ["N", 0.0, 0.0, 0.1763], ["N", 0.1667, 0.3333, 0.1763], ["N", 0.3333, 0.6667, 0.1763], ["N", 0.3333, 0.1667, 0.1763], ["N", 0.5, 0.5, 0.1763], ["N", 0.6667, 0.8333, 0.1763], ["N", 0.5, 0.0, 0.1763], ["N", 0.6667, 0.3333, 0.1763], ["N", 0.8333, 0.6667, 0.1763], ["N", 0.8333, 0.1667, 0.1763], ["Ga", 0.0, 0.5, 0.2172], ["Ga", 0.1667, 0.8333, 0.2172], ["Ga", 0.0, 0.0, 0.2172], ["Ga", 0.1667, 0.3333, 0.2172], ["Ga", 0.3333, 0.6667, 0.2172], ["Ga", 0.3333, 0.1667, 0.2172], ["Ga", 0.5, 0.5, 0.2172], ["Ga", 0.6667, 0.8333, 0.2172], ["Ga", 0.5, 0.0, 0.2172], ["Ga", 0.6667, 0.3333, 0.2172], ["Ga", 0.8333, 0.6667, 0.2172], ["Ga", 0.8333, 0.1667, 0.2172], ["N", 0.1667, 0.6667, 0.2306], ["N", 0.3333, 1.0, 0.2306], ["N", 0.1667, 0.1667, 0.2306], ["N", 0.3333, 0.5, 0.2306], ["N", 0.5, 0.8333, 0.2306], ["N", 0.5, 0.3333, 0.2306], ["N", 0.6667, 0.6667, 0.2306], ["N", 0.8333, 1.0, 0.2306], ["N", 0.6667, 0.1667, 0.2306], ["N", 0.8333, 0.5, 0.2306], ["N", 0.0, 0.8333, 0.2306], ["N", 1.0, 0.3333, 0.2306], ["H", 0.3333, 1.0, 0.2519], ["H", 0.1667, 0.1667, 0.2519], ["H", 0.3333, 0.5, 0.2519], ["H", 0.5, 0.8333, 0.2519], ["H", 0.6667, 0.6667, 0.2519], ["H", 0.6667, 0.1667, 0.2519], ["H", 0.8333, 0.5, 0.2519], ["H", 0.0, 0.8333, 0.2519], ["H", 1.0, 0.3333, 0.2519], ["O", 0.0671, 0.4699, 0.7867], ["Ho", 0.9727, 0.1336, 0.6479], ["Ho", 0.7482, 0.3308, 0.8774], ["Ta", 0.0902, 0.0265, 0.87], ["Ho", 0.8452, 0.5111, 0.6452], ["O", 0.4951, 0.0034, 0.6268], ["O", 0.2315, 0.0501, 0.8463], ["O", 0.9501, 0.7771, 0.9108], ["O", 0.49, 0.2677, 0.6828], ["O", 0.3101, 0.4607, 0.6798], ["O", 0.1746, 0.3187, 0.6263], ["Ho", 0.3434, 0.8274, 0.6541], ["O", 0.9675, 0.1693, 0.7325], ["O", 0.8553, 0.6272, 0.7361], ["Ta", 0.5816, 0.2143, 0.7618], ["Ho", 0.0676, 0.7014, 0.7126], ["Ho", 0.6409, 0.4381, 0.8147], ["O", 0.7131, 0.0799, 0.6994], ["O", 0.4817, 0.2825, 0.7823], ["Ta", 0.971, 0.2234, 0.8866], ["O", 0.8065, 0.5987, 0.7934], ["O", 0.3997, 0.4321, 0.9227], ["O", 0.794, 0.1757, 0.9008], ["O", 0.9752, 0.0599, 0.9038], ["O", 0.0182, 0.2976, 0.6784], ["Ho", 0.4089, 0.3751, 0.6554], ["O", 0.1927, 0.2807, 0.7931], ["O", 0.9895, 0.5148, 0.9608], ["O", 0.9498, 0.3404, 0.859], ["O", 0.2205, 0.1698, 0.6752], ["O", 0.7246, 0.3088, 0.7935], ["Ta", 0.4739, 0.6686, 0.8204], ["O", 0.3373, 0.7268, 0.7293], ["Ho", 0.5155, 0.9378, 0.7208], ["O", 0.1467, 0.8014, 0.9578], ["O", 0.5592, 0.5232, 0.7367], ["O", 0.3513, 0.6118, 0.7843], ["O", 0.1615, 0.6592, 0.6762], ["O", 0.2768, 0.1981, 0.7304], ["O", 0.3466, 0.8965, 0.892], ["Ho", 0.5505, 0.3652, 0.9355], ["O", 0.3, 0.5893, 0.8412], ["Ta", 0.3257, 0.1093, 0.701], ["Ho", 0.6875, 0.0956, 0.8118], ["Ho", 0.4572, 0.6219, 0.7103], ["O", 0.5931, 0.0532, 0.7696], ["O", 0.7277, 0.3404, 0.738], ["O", 0.0355, 0.4879, 0.7305], ["Ho", 0.8744, 0.2928, 0.7105], ["O", 0.4494, 0.1047, 0.7333], ["O", 0.6647, 0.3066, 0.963], ["Ta", 0.4977, 0.6254, 0.9369], ["Ho", 0.1699, 0.5151, 0.9408], ["O", 0.6513, 0.803, 0.96], ["O", 0.5611, 0.8607, 0.8174], ["Ho", 0.1619, 0.4921, 0.6526], ["O", 0.0247, 0.0054, 0.623], ["O", 0.3641, 0.6393, 0.964], ["O", 0.1613, 0.9223, 0.6965], ["O", 0.1264, 0.7038, 0.7599], ["Ho", 0.1691, 0.2901, 0.7079], ["Ta", 0.21, 0.591, 0.7573], ["Ho", 0.0904, 0.3566, 0.8203], ["Ho", 0.3803, 0.4043, 0.7681], ["O", 0.3665, 0.6475, 0.9121], ["O", 0.6518, 0.3317, 0.6273], ["O", 0.0866, 0.6135, 0.909], ["O", 0.832, 0.694, 0.6262], ["O", 0.4279, 0.0062, 0.6844], ["O", 0.2274, 0.0736, 0.9014], ["O", 0.1634, 0.3432, 0.964], ["Ho", 0.6224, 0.1601, 0.6594], ["O", 0.514, 0.7874, 0.6762], ["O", 0.6296, 0.8152, 0.7317], ["O", 0.0696, 0.1807, 0.8562], ["O", 0.5878, 0.6571, 0.8481], ["O", 0.1111, 0.3484, 0.9089], ["O", 0.3449, 0.1746, 0.9573], ["Ho", 0.6986, 0.4887, 0.7059], ["O", 0.7843, 0.4885, 0.9149], ["O", 0.5179, 0.5424, 0.6244], ["O", 0.5434, 0.5616, 0.7969], ["O", 0.5904, 0.5663, 0.6791], ["Ho", 0.3037, 0.9683, 0.9347], ["O", 0.8599, 0.9203, 0.6707], ["Ho", 0.6742, 0.143, 0.9405], ["O", 0.3237, 0.6601, 0.6258], ["Ho", 0.0216, 0.8591, 0.6556], ["O", 0.6067, 0.1711, 0.847], ["O", 0.9014, 0.1587, 0.8044], ["O", 0.8974, 0.6586, 0.6803], ["Ho", 0.9046, 0.5082, 0.7689], ["O", 0.9979, 0.4827, 0.6243], ["Ho", 0.1772, 0.203, 0.9357], ["Ho", 0.8257, 0.9553, 0.7153], ["O", 0.5506, 0.2111, 0.9051], ["O", 0.4791, 0.9901, 0.9594], ["O", 0.033, 0.0171, 0.961], ["Ho", 0.6507, 0.7319, 0.6521], ["O", 0.7795, 0.3657, 0.6798], ["O", 0.8057, 0.1405, 0.6275], ["O", 0.6568, 0.6997, 0.912], ["O", 0.8946, 0.9078, 0.755], ["Ho", 0.7592, 0.6776, 0.8745], ["Ho", 0.8509, 0.8717, 0.9376], ["Ho", 0.2644, 0.6845, 0.8806], ["O", 0.5457, 0.5209, 0.9647], ["Ho", 0.4116, 0.0849, 0.8709], ["O", 0.2677, 0.4611, 0.7374], ["Ho", 0.7327, 0.6925, 0.7623], ["Ho", 0.0101, 0.1102, 0.7735], ["O", 0.1697, 0.8389, 0.6277], ["Ta", 0.9483, 0.632, 0.9329], ["O", 0.9385, 0.8651, 0.8577], ["O", 0.8287, 0.1322, 0.9618], ["O", 0.8532, 0.6858, 0.9612], ["O", 0.7231, 0.4862, 0.8562]]}, "definitions": "The barrier for holes is the channel's valence edge less the insulator's, and that for electrons is the insulator's conduction edge less the channel's. By our own rule, the glass's valence edge passes over one filled level for every 20 anions, which in oxides usually puts it 0.2 to 0.7 eV under the highest, and with nitrogen can put it further. Its conduction edge passes over up to as many empty levels that are spread over fewer than ten atoms.", "notes_on_the_results": {"known_limit": "Against 12 measured cases on GaN and SiC, ten of this method's conduction edges were within about 0.8 eV, as often high as low. MgO's was about 3 eV too low, and that of an oxide of Al and Ti 1.5 eV too high. So a change in the barrier for electrons between insulators was no better than predicting none. Where our DFT code holds a lanthanide's 4f shell in the core, it uses pslibrary's PAW files with an added f projector. That projector was set by agreement with VASP, so a repeat in VASP isn't wholly independent. "}, "run_times": ["r²SCAN and HSE06 on the channel's crystal in our DFT code (4 atoms): 11 s on 16 vCPUs (Intel Xeon).", "melt, quench and vibrations of the glass with PET-MAD, 6 runs (97 atoms): 1,754 to 2,064 s each on 4 vCPUs (AMD EPYC).", "r²SCAN relaxation of the glass in our DFT code, 6 runs (97 atoms): 87 to 272 s each on 16 vCPUs (AMD EPYC).", "levels of the glass in our DFT code, once with HSE06 and twice with dielectric-dependent PBE0, 6 runs (97 atoms): 202 to 281 s each on 16 vCPUs (AMD EPYC).", "melt and quench of the insulator on the channel with PET-MAD, 10 runs (285 atoms): 1,147 to 1,678 s each on 16 vCPUs (AMD EPYC).", "r²SCAN relaxation of the stack in our DFT code, 10 runs (375 atoms): 529 to 1,719 s each on 16 vCPUs (AMD EPYC, Intel Xeon)."]}